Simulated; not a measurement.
{"formula": "Y6ScSe8", "space_group": "Fm-3m", "property": "electric field gradients and quadrupole couplings", "method": {"name": "r²SCAN+rVV10", "program": "dft", "known_error": "In our tests on 74 crystals, 83 quadrupole couplings of various elements lay typically 10% from the measured ones, and within 25% four times in five, though small ones can be far off."}, "caution": "Some of these results are doubtful; see the notes after them.", "structure": {"cell": {"a": 11.394}, "sites": [["Y", "24d", 0, 0.25, 0.25], ["Sc", "4a", 0, 0, 0], ["Se", "8c", 0.25, 0.25, 0.25], ["Se", "24e", 0.2451, 0, 0]], "relaxed_in": "r²SCAN+rVV10", "starting_structure": "a calculated one from the Alexandria database"}, "values": {"sites": null}, "ground_state": {"method": "r²SCAN+rVV10", "program": "dft", "energy_above_hull_meV_per_atom": 7, "magnetic_order": "none"}, "notes_on_the_results": {"notes": ["The gradients are for atoms at rest. Vzz is the tensor's principal value of largest size, in 10²¹ V/m², and η its asymmetry. A site's number counts its element's sites in the structure's order. None is given as a value, since a gradient at Se didn't settle.", "Se1 has no gradient.", "The gradient at Se2 didn't settle, since its Vzz of about −0.19 changes by 0.09 on a coarser mesh of k-points.", "Vzz at other sites: Y +0.49, Sc 0 by symmetry.", "At another element's site that isn't called unsure, a coarser mesh of k-points may change the gradient by up to a quarter, or by 0.04 × 10²¹ V/m² where it is small."]}, "run_times": {"this_property": ["r²SCAN+rVV10 single point with electric field gradients (15 atoms, 8×8×8 k-mesh): 12 s on 16 vCPUs (AMD EPYC).", "r²SCAN+rVV10 single point with electric field gradients (15 atoms, 6×6×6 k-mesh): 22 s on 4 vCPUs (AMD EPYC).", "Together these used 4.7 vCPU-minutes."]}}